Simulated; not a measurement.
{"formula": "CuRh2O4", "space_group": "I4_1/amd", "property": "pair of antisites", "of": {"defect": "Cu and Rh on each other's sites", "charge": 0}, "method": {"name": "r²SCAN supercell, relaxed in a fixed cell", "program": "dft", "known_error": "It wasn't checked against measurement; in our tests larger cells changed it by up to 0.52 eV, and may change it by more where the two atoms aren't neighbours or leave their sites."}, "notes": ["Two nearby atoms of unlike elements, from among Cu and Rh, were exchanged in a ferromagnetic supercell of 84 atoms that repeats every 10.1 Å, and all atoms were relaxed in the fixed cell.", "The remaining notes are on the crystal's structure and ground state.", "A real form can lie above another if it is made at high pressure or temperature. DFT can also misrank two forms, as r²SCAN puts rutile above anatase, and hcp Co above bcc.", "r²SCAN binds monovalent Cu in oxides too weakly against divalent Cu and the metal, by about 0.1 eV for each Cu atom in our test against measurement. So it makes Cu₂O unstable against CuO and Cu, though the real one is stable.", "Without a U, r²SCAN can turn an insulating oxide or halide with moments into a metal.", "r²SCAN can give a metal moments that are too large, or that the real one lacks, and can choose the wrong order."], "caution": "The crystal's structure or ground state is in some doubt; see the notes after the results.", "values": {"energy_to_exchange_two_nearby_atoms_eV": 1.63}, "structure": {"origin_choice": 2, "cell": {"a": 6.155, "c": 8.045}, "sites": [["Cu", "4a", 0, 0.75, 0.125], ["Rh", "8d", 0, 0, 0.5], ["O", "16h", 0, 0.0326, 0.2473]], "relaxed_in": "r²SCAN", "starting_structure": "a calculated one from the Materials Project"}, "ground_state": {"method": "r²SCAN", "program": "dft", "energy_above_hull_meV_per_atom": 19, "magnetic_order": "ferromagnetic"}, "notes_on_the_results": {"notes": ["The cheapest pair is Cu–Rh (3.58 Å), whose exchange takes 1.63 eV.", "The mean distance to the atoms that were nearest to each site goes from 2.00 to 2.05 Å with Rh on Cu's site (4 O) and from 2.04 to 2.04 Å with Cu on Rh's site (6 O).", "The exchanged atoms' moments: Rh −1.3 μB, against +0.1 on its own site; Cu +0.8 μB, against +0.4 on its own site. Each is counted in a sphere whose size follows the atom's shortest bond, so part of a change can come from that. It changes the crystal's net moment by −1.87 μB.", "A learned potential (PET-OMat) gave DFT its first guesses. It also pushed the atoms around this pair to look for other minima, and the lowest that it reached in that way led DFT to the same energy as another starting structure. Also relaxed: Cu–Rh (3.39 Å), at the same energy.", "The remaining notes are on the crystal's structure and ground state.", "The crystal's relaxation began in space group Fd-3m with 14 atoms in the primitive cell, and didn't keep that symmetry.", "The crystal lies 19 meV per atom above another structure of this formula, one built by analogy with a form of NaRh₂O₄, in space group Pnma."]}, "run_times": {"this_property": ["The learned potential PET-OMat, relaxations of a supercell with an antisite pair (84 atoms, 2 defect positions): 40 s on 16 vCPUs (AMD EPYC).", "r²SCAN relaxation in a fixed cell, 6 runs (84 atoms, 3×3×3 k-mesh, spin-polarised): from 2.5 min to 12 min (both of those: 6 steps) on 16 vCPUs, summing to 41 min.", "r²SCAN single point, 8 runs (spin-polarised): from 21 s (14 atoms, 1,152 k-points) to 22 min (84 atoms, 192 k-points) on 16 vCPUs, summing to 37 min.", "r²SCAN single point (14 atoms, 162 k-points, spin-polarised): 45 s on 4 vCPUs (Intel Xeon).", "r²SCAN single point (84 atoms, 192 k-points, spin-polarised): 14 min on 32 vCPUs (Intel Xeon).", "Together these used 29 vCPU-hours.", "Its runs, timed or not, include those on the perfect crystal."]}}